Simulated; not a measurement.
{"formula": "SrCuBi", "space_group": "P6_3/mmc", "property": "optical response and colour of a metal", "method": {"name": "r²SCAN+rVV10", "program": "dft", "known_error": "In our tests on 21 metals, its reflectance near 633 nm missed the measured one by 4 percentage points in the median, but by 19 to 28 in copper, TiN and AuAl₂, and in an earlier test by 38 in VN."}, "notes": ["The spectrum is that of independent particles, without local fields or spin–orbit coupling. The free electrons' damping isn't calculated, but taken as 0.1 eV. The transitions between bands are smeared by 0.1 eV, and their lifetimes, which would smooth peaks and dips, are left out.", "A reflectance is a flat surface's at normal incidence, and the colour is that of its mirror reflection in daylight. They and ε are means over polarisations. The film is free-standing and has that mean ε, and the sunlight is AM1.5G. The sphere is far smaller than the wavelength, and a value for a range is a mean over photon energy.", "r²SCAN+rVV10 puts the filled d bands of Cu too high, so any transitions from them begin too low, in a true metal by some tenths of an eV."], "caution": "Some of these results are doubtful; see the notes after them.", "structure": {"cell": {"a": 4.61, "c": 8.85}, "sites": [["Sr", "2a", 0, 0, 0], ["Cu", "2c", "1/3", "2/3", 0.25], ["Bi", "2d", "1/3", "2/3", 0.75]], "relaxed_in": "r²SCAN+rVV10", "starting_structure": "a calculated one from the Materials Project"}, "values": {"unscreened_plasma_energy_of_free_electrons_eV": null, "polarisation_of_plasmon_and_onset": "none, as they are those of the mean ε", "lowest_plasmon_eV": null, "interband_onset_eV": null, "reflectance_percent": {"450 nm": 50, "550 nm": 56, "633 nm": 55, "650 nm": 53}, "permittivity_at_633_nm": {"ε1": 27, "ε2": 26}, "interband_ε2": {"0.5 eV": 3.2, "0.75 eV": 3.7, "1 eV": 4.8, "1.25 eV": 6.5, "1.5 eV": 5.8, "2 eV": 29, "3 eV": 9.1, "5 eV": 6.1}, "colour_CIELAB": {"L*": 80, "a*": -4, "b*": 6, "C*": 7}, "sunlight_absorbed_by_an_opaque_piece_percent": 54, "daylight_through_a_10_nm_film_percent": 15, "width_of_hyperbolic_range_eV": 0.0, "absorption_of_a_small_sphere_in_water_um2_per_um3": {"400 to 700 nm": 14, "700 to 1350 nm": 1.4}, "mean_interband_ε2_from_800_to_2500_nm": 4.9}, "ground_state": {"method": "r²SCAN+rVV10", "program": "dft", "energy_above_hull_meV_per_atom": 40, "magnetic_order": "none"}, "notes_on_the_results": {"notes": ["In this method it is a semimetal, whose few free carriers depend on how the Fermi level is smeared. Their plasma energy comes out about 0.3 eV (0.4 across c and 0.2 along c), which is too rough to count as a value, and the plasmon gets none either.", "Up to 8 eV, the mean ε₂ of the transitions between bands has local peaks of 31 at 2.1 eV, 12 at 3.6 eV and 7.7 at 5.4 eV. It is already over 1 at 0.3 eV, the lowest energy that is looked at, so no onset is given.", "Between 0.5 and 5 eV, a small sphere of it in water absorbs with its most prominent peak at 4.72 eV, where its cross-section for each volume is 63 μm² per μm³ and ε is −1.3 + 6.3i for the polarisation that absorbs most. The sphere's plasmon needs ε₁ near −3.5 and a small ε₂.", "From 3.93 eV to 4.94 eV, ε₁ is negative for one polarisation and positive for another, and that is the widest of several such stretches. But to count as hyperbolic it has to be larger in size than ε₂ in both, and no such range is 0.05 eV wide. Within that stretch it comes nearest at 4.59 eV, where ε is −1.8 + 6.9i across c and 1.2 + 4.3i along c.", "The remaining notes are on the crystal's structure and ground state.", "The ground state's bands, in r²SCAN+rVV10, touch or overlap only slightly, and that functional can close a real gap.", "Spin–orbit coupling takes the ground state's density of states at the Fermi level from 0.01 to 0.10 per eV per atom."]}, "run_times": {"this_property": ["r²SCAN+rVV10 single point with independent-particle optics (6 atoms, 500 k-points, 55 empty bands): 26 min on 4 vCPUs (Intel Xeon)."]}}